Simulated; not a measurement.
{"material": "Fm-3m Pt(111) on Pm-3m SrHg(111)", "family": "joints between two conductors", "design": {"substrate": "SrHg", "film": "Pt", "fit": 1}, "method": "One abrupt interface between two stoichiometric slabs in vacuum, at 0 K, with the film strained to the substrate. Indices are on the axes of each space group's standard setting. Each crystal was relaxed beforehand in r²SCAN+rVV10 in VASP. The learned potential PET-MAD ranked its faces and endings, and with D3 chose the arrangement, and but for magnetic metals and some other magnets set the film's thinning and inner displacements and each slab's far face, which DFT holds as they are. r²SCAN+rVV10 in our DFT code (PAW, 480 eV, dipole correction) relaxed up to 6 Å on each side of the interface, and the same atoms of each slab alone, for up to three pairs of endings. The values are those of the pair with the highest work of separation less the cost of its two cuts, which is the potential's less what the bare slabs gain in DFT.", "check_against_measurements": {"summary": "The works were compared with published values for 30 pairs. The 6 pairs of solid elements, whose values rest on estimated surface energies, were 0.27 J/m² off (root mean square), but the 24 of a metal on a carbide, nitride or boride, mostly measured as liquid drops and then raised by 28% (the median by which the solid metals' calculated surface energies exceed their liquids' measured surface tensions), were 1.3 J/m² too high on average, and their differences hardly beat predicting none (1.15 against 1.26 J/m²). The work functions of 41 faces, nearly all of elements, were 0.31 eV off, and 0.11 eV too low on average. Works between other compounds, and the distance, are unchecked. About a fifth of the library was added after this comparison: most of its magnets, ordered alloys and semimetals, every crystal of over 24 atoms, and those with Pr, Nd or a noble gas.", "properties": {"work of separation": {"bar": "missed, with an error in a change of 1.18 J/m², against a bar of 0.45 and 1.44 for predicting no change", "least_change_taken_as_resolved": "1.45 J/m²"}, "contact potential": {"bar": "missed, with an error in a change of 0.41 eV, against a bar of 0.30 and 0.82 for predicting no change", "least_change_taken_as_resolved": "0.45 eV"}}}, "warnings": ["Nothing tests how far the two crystals would react in time, or whether this interface could be grown. Other faces, endings or oxygen contents can give very different values."], "substrate": {"formula": "SrHg", "space_group": "Pm-3m", "lattice_lengths_A": [3.949, 3.949, 3.949], "face": "(111)", "cells_in_the_ending": 1, "outer_planes_before_relaxing": "Hg, Sr at 1.1 Å, Hg at 2.3 Å", "on_the_relaxed_bare_face": "each element's outermost atom lies at a depth of 0.0 Å for Hg and 0.6 Å for Sr", "bare_work_function_eV": 3.05}, "film": {"formula": "Pt", "space_group": "Fm-3m", "lattice_lengths_A": [3.935, 3.935, 3.935], "face": "(111)", "cells_in_the_ending": 1, "outer_planes_before_relaxing": "Pt, Pt at 2.3 Å", "note": "The lattice lengths are the unstrained crystal's, and the bare levels the strained film's.", "bare_work_function_eV": 5.85}, "fit": "4 cells of Pt(111) on 1 of SrHg(111), with [01-1] along [10-1], in 27.0 Å² and 36 atoms; the film is strained by +0.3% and +0.3% in the plane and −0.3% along its normal", "values": {"work_of_separation_J_per_m2": 2.83, "shortest_distance_across_A": 2.77, "contact_potential_eV": 2.8}, "standard_errors": {}, "definitions": {"work_of_separation_J_per_m2": "The energy to part the interface into two relaxed slabs, with the film still strained.", "shortest_distance_across_A": "The shortest distance between an atom of the substrate and one of the film.", "contact_potential_eV": "The film's work function less the substrate's, on the bare faces that join."}, "search": ["the learned potential PET-MAD, with D3's dispersion, relaxed 32 placings of 2 pairs of endings, and has a work of separation of 2.72 J/m² for this one", "SrHg ends, before relaxing and in one cell of its face, in Hg, Sr at 1.1 Å, Hg at 2.3 Å"], "other_endings": ["in the same DFT with SrHg ending in Sr, Hg at 1.1 Å, Sr at 2.3 Å, which ranks 0.22 J/m² behind: contact potential +3.31 eV and work of separation 2.63 J/m², with a bare work function of 2.53 eV for SrHg and Pt–Sr nearest across (its joined cell's furthest atom, of Sr, moved 0.63 Å)"], "bonding": "shortest distance across 2.77 Å (Pt–Hg, the film's atom first); contacts within 1.17 times their covalent radii and 0.7 Å of both atoms' shortest: Pt–Hg 11.1 per nm² at 2.77 Å, Pt–Sr 11.1 per nm² at 3.07 Å", "structure": {"cell_A": [[5.584, 0.0, 0.0], [-2.792, 4.836, 0.0], [0.0, 0.0, 40.32]], "symbols": "Sr Hg Sr Hg Sr Hg Sr Hg Sr Hg Sr Hg Pt Pt Pt Pt Pt Pt Pt Pt Pt Pt Pt Pt Pt Pt Pt Pt Pt Pt Pt Pt Pt Pt Pt Pt", "substrate_atoms": 12, "positions_from_the_learned_potential_A": [[-2.79, 4.84, 7.34], [0.0, 3.22, 8.51], [2.8, 1.61, 9.69], [0.0, 0.0, 10.75], [0.0, 3.22, 11.94], [2.79, 1.61, 13.07], [-0.0, 0.0, 14.21], [-0.01, 3.23, 15.37], [2.79, 1.62, 16.36], [-0.01, 0.03, 17.95], [-0.01, 3.25, 19.09], [2.78, 1.64, 19.44], [1.37, 4.07, 32.98], [4.17, 0.85, 30.7], [1.37, 2.46, 28.46], [1.37, 4.07, 26.22], [4.17, 0.83, 23.95], [2.76, 0.01, 21.69], [-0.02, 1.65, 32.98], [-0.02, 3.26, 30.7], [-0.02, 0.04, 28.46], [-0.03, 1.65, 26.22], [-0.03, 3.26, 23.99], [-1.41, 2.45, 21.69], [-1.42, 4.07, 32.98], [1.37, 0.85, 30.7], [-1.42, 2.46, 28.46], [-1.43, 4.07, 26.22], [1.36, 0.83, 23.96], [5.55, 0.03, 21.51], [2.77, 1.65, 32.98], [2.77, 3.26, 30.7], [2.77, 0.04, 28.46], [2.77, 1.65, 26.22], [2.76, 3.27, 23.95], [1.36, 2.45, 21.69]], "relaxed_positions_A": [[-2.79, 4.84, 7.34], [0.0, 3.22, 8.51], [2.8, 1.61, 9.69], [0.0, 0.0, 10.75], [0.0, 3.22, 11.94], [2.79, 1.61, 13.07], [0.0, 0.0, 14.21], [0.02, 3.21, 15.3], [2.8, 1.61, 16.36], [0.01, 0.0, 17.99], [0.01, 3.23, 19.08], [2.8, 1.62, 19.45], [1.31, 4.1, 32.98], [4.11, 0.87, 30.7], [1.31, 2.48, 28.46], [1.35, 4.07, 26.23], [4.19, 0.82, 23.97], [2.8, 0.0, 21.7], [-0.09, 1.68, 32.98], [-0.08, 3.29, 30.7], [-0.08, 0.06, 28.46], [-0.05, 1.65, 26.23], [-0.01, 3.24, 23.99], [-1.38, 2.43, 21.7], [-1.48, 4.1, 32.98], [1.31, 0.87, 30.7], [-1.48, 2.48, 28.46], [-1.45, 4.07, 26.23], [1.37, 0.82, 23.97], [5.59, 0.01, 21.54], [2.71, 1.68, 32.98], [2.71, 3.29, 30.7], [2.71, 0.06, 28.46], [2.74, 1.65, 26.22], [2.78, 3.26, 23.97], [1.39, 2.43, 21.7]], "largest_force_eV_per_A": 0.022}, "run_times": ["structure search with the learned potential PET-MAD and D3 (36 atoms): 88 s on 16 vCPUs (AMD EPYC).", "r²SCAN+rVV10 relaxation of a slab in our DFT code, 3 runs (24 to 36 atoms): 20 to 100 s each on 16 vCPUs (AMD EPYC).", "r²SCAN+rVV10 single point of a slab in our DFT code, 4 runs (12 to 36 atoms): 13 to 124 s each on 16 vCPUs (AMD EPYC).", "r²SCAN+rVV10 relaxation of a slab in our DFT code, 2 runs (12 atoms): 19 to 66 s each on 16 vCPUs (AMD EPYC, Intel Xeon).", "r²SCAN+rVV10 single point of a slab in our DFT code (12 atoms): 33 s on 16 vCPUs (AMD EPYC)."]}